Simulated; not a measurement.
{"formula": "LaAu3Te3", "space_group": "R-3", "property": "band gap", "method": {"name": "HSE06, without phonons or spin–orbit coupling, but for the values that name the coupling", "program": "dft", "known_error": "In our tests on 27 semiconductors to which it gave under 1 eV, HSE06 missed the measured gap by 0.2 eV on average."}, "notes": ["HSE06's band edges were sought on its k-mesh, at points where the ground state's bands lie at or near their edges, and where its own levels pointed to a narrower gap. So a place that symmetry doesn't fix is usually taken from those bands, and is only rough.", "The change that spin–orbit coupling makes to the gap is from HSE06 made self-consistent with it.", "The gap with the coupling is the one to compare with measurement.", "In our tests on 16 gaps under 4 eV, HSE06 with the coupling was 0.2 eV narrower than measured on average, and it can be 1 eV narrower in an ionic crystal.", "Coordinates of k are in the reciprocal axes of the conventional cell."], "caution": "Some of these results are doubtful; see the notes after them.", "values": {"band_gap_eV": 0.23, "gap_type": "indirect", "valence_top_at": "Γ", "conduction_bottom_at": "near k = (0, 0, 0.97)", "least_direct_gap_eV": 0.32, "least_direct_gap_at": "near k = (0, 0, 0.38)", "band_gap_with_spin_orbit_eV": 0.05, "least_direct_gap_with_spin_orbit_eV": 0.17}, "structure": {"cell": {"a": 8.002, "c": 21.762}, "sites": [["La", "6c", 0, 0, 0.1666], ["Au", "18f", 0.0026, 0.3655, 0.6023], ["Te", "18f", 0.0011, 0.3103, 0.4163]], "relaxed_in": "r²SCAN+rVV10", "starting_structure": "a calculated one from the Alexandria database"}, "ground_state": {"method": "r²SCAN+rVV10", "program": "dft", "energy_above_hull_meV_per_atom": 146, "band_gap_eV": 0.0, "band_gap_with_spin_orbit_eV": 0.0, "magnetic_order": "none"}, "notes_on_the_results": {"notes": ["At their nearest, the two edges' k-points lie 0.28 Å⁻¹ apart.", "In so narrow a gap the coupling may have inverted the bands, which this calculation doesn't check."]}, "run_times": {"this_property": ["HSE06 single point with band energies, 24 runs (14 atoms): from 34 s (16 k-points, bands at 6 k-points) to 97 s (50 k-points, bands at 7 k-points) on 16 vCPUs (AMD EPYC), summing to 22 min.", "HSE06+SOC single point with band energies, 4 runs (14 atoms, 25 k-points): from 6.4 min (bands at 3 k-points) to 14 min (bands at 18 k-points) on 16 vCPUs (AMD EPYC), summing to 48 min.", "Together these used 19 vCPU-hours."]}}